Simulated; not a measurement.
{"formula": "KOsCl2F6", "space_group": "Pmmn", "property": "band gap", "method": {"name": "HSE06, without phonons or spin–orbit coupling", "program": "dft", "known_error": "In our one test on a magnet of a 4d or 5d metal HSE06's gap was about 2 eV wider than the measured one, and in 44 magnetic insulators of 3d metals it missed by 0.7 eV on average."}, "notes": ["Whether the gap is direct is judged in the zone of the magnetic cell, which is twice as large as the crystal's primitive cell and folds its bands.", "Excitations within a partly filled d shell can absorb light far below this gap.", "Spin–orbit coupling, which is left out, may change this gap.", "The remaining notes are on the crystal's structure and ground state.", "The magnetic orders were compared without spin–orbit coupling, which is strong on Os, and can change which is lowest.", "r²SCAN+rVV10 can choose the wrong magnetic order, or give one to a crystal that really has none."], "caution": "The crystal's structure or ground state is in some doubt; see the notes after the results.", "values": {"band_gap_eV": 3.7, "gap_type": "direct", "least_direct_gap_eV": 3.7, "band_gap_with_spin_orbit_eV": null}, "structure": {"origin_choice": 2, "cell": {"a": 6.015, "b": 8.841, "c": 8.038}, "sites": [["K", "2a", 0.25, 0.25, 0.2018], ["Os", "2b", 0.25, 0.75, 0.2141], ["Cl", "4e", 0.25, 0.6368, 0.7022], ["F", "4e", 0.25, 0.5364, 0.2133], ["F", "4f", 0.5245, 0.25, 0.6246], ["F", "4f", 0.5263, 0.25, 0.952]], "relaxed_in": "r²SCAN+rVV10", "starting_structure": "a calculated one from the Alexandria database"}, "ground_state": {"method": "r²SCAN+rVV10", "program": "dft", "energy_above_hull_meV_per_atom": 81, "band_gap_eV": 2.14, "band_gap_with_spin_orbit_eV": 1.81, "magnetic_order": "antiferromagnetic"}, "notes_on_the_results": {"notes": ["HSE06 with spin–orbit coupling isn't set up here for magnets. The change that the coupling makes in r²SCAN+rVV10 would leave a gap of 3.37 eV, but what it does to this partly filled shell there needn't hold in HSE06.", "The remaining notes are on the crystal's structure and ground state.", "The crystal's relaxation moved far from the starting structure.", "The ground state's band edges weren't searched for again with spin–orbit coupling, so its gap with that may be too wide."]}, "run_times": {"this_property": ["HSE06 single point with band energies (40 atoms, 8 k-points, bands at 4 k-points, spin-polarised): 2.4 min on 32 vCPUs (Intel Xeon)."]}}